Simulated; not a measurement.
{"formula": "LaPO4", "space_group": "P2_1/c", "property": "lattice thermal conductivity", "of": {"temperature_K": 300}, "method": {"name": "the phonons' Boltzmann equation with three-phonon, four-phonon and isotope scattering, and wave-like tunnelling between branches, on forces from r²SCAN", "program": "The DFT code, phono3py 4.13 and FourPhonon 1.3, with our own scripts for the force constants", "known_error": "In our test of r²SCAN near 300 K on 44 crystals that are bonded in three dimensions, it lay typically 13% above single crystals' measured values and 50% above polycrystals', and one in ten was off by a factor of 2."}, "notes": ["The conductivity is a mean over directions, for the perfect lattice as it is at 0 K, whether or not that survives to this temperature.", "The force constants were fitted to the forces in 70 randomly displaced supercells, with Born charges found by perturbation theory with r²SCAN.", "The strongest bonds set the cubic forces' share, which says little of a loosely held atom.", "The carriers' medians are weighted by the heat that each mode carries, and that of the free path needn't be the product of the other two. These medians follow whichever modes still carry the heat, so more scattering can raise them.", "Branches are counted from the lowest at each wavevector.", "The phonons' mesh has 245 wavevectors, and a listed mode's share of the heat is that of all its equivalent wavevectors together. The modes nearest Γ also stand for the longer waves that the mesh misses, so their shares, and those of the lowest frequencies, depend on the mesh.", "Tunnelling between branches is in the conductivity, and is left out of the shares of the heat and of the medians.", "The grains' walls are taken to scatter every phonon. The values by axis within one grain have the bulk crystal's tunnelling.", "Wavevectors q are in the reciprocal axes of the conventional cell.", "The remaining notes are on the crystal's structure and ground state.", "The gap in r²SCAN is typically 20 to 30% too narrow, by our tests."], "caution": "The crystal's structure or ground state is in some doubt; see the notes after the results.", "structure": {"cell": {"a": 6.511, "b": 7.097, "c": 8.299, "beta": 126.42}, "sites": [["La", "4e", 0.1818, 0.16, 0.2826], ["P", "4e", 0.3078, 0.6638, 0.1953], ["O", "4e", 0.1173, 0.6693, 0.6195], ["O", "4e", 0.1958, 0.5078, 0.2506], ["O", "4e", 0.3293, 0.6075, 0.0264], ["O", "4e", 0.4186, 0.215, 0.1291]], "relaxed_in": "r²SCAN", "starting_structure": "a measured one from the Crystallography Open Database"}, "values": {"conductivity_W_per_m_K": 3.5, "conductivity_by_axis_W_per_m_K": {"a": 4.3, "b": 3.2, "c": 3.7}, "principal_conductivities_W_per_m_K": [2.9, 3.2, 4.4], "isotopically_pure_conductivity_W_per_m_K": 3.5, "conductivity_in_100_nm_grains_W_per_m_K": 2.7, "conductivity_by_axis_within_one_100_nm_grain_W_per_m_K": {"a": 3.3, "b": 2.4, "c": 2.9}, "frequency_below_which_heat_is_carried_in_100_nm_grains_cm-1": {"50%": 70, "90%": 247}, "percent_of_heat_by_the_lowest_three_branches_in_100_nm_grains": 61, "lattice_thermal_diffusivity_mm2_per_s": 1.6, "isochoric_heat_capacity_MJ_per_m3_K": 2.19, "heat_carriers": {"median_free_path_nm": 20, "median_speed_km_per_s": 2.7, "median_lifetime_ps": 6.3, "percent_of_heat_capacity_that_carries_half_the_heat": 0.93}, "frequency_below_which_heat_is_carried_cm-1": {"50%": 63, "90%": 194}, "percent_of_heat_by_frequency_cm-1": {"0 to 50": 32, "50 to 100": 42, "100 to 150": 11, "150 to 200": 5, "200 to 250": 2, "250 to 300": 2, "300 to 350": 0, "350 to 400": 0, "400 to 450": 0, "450 to 500": 1, "over 500": 4}, "percent_of_heat_by_branch": {"1": 27, "2": 22, "3": 20, "4": 3, "5": 3, "6": 2, "7 to 72": 23}, "modes_that_carry_the_most_heat": [{"branch": 3, "at": "q = (1/7, 0, 0)", "equivalent_wavevectors": 2, "frequency_cm-1": 55, "speed_km_per_s": 6.0, "lifetime_ps": 12, "percent_of_heat": 2.9}, {"branch": 3, "at": "q = (1/7, 1/7, 0)", "equivalent_wavevectors": 4, "frequency_cm-1": 63, "speed_km_per_s": 5.3, "lifetime_ps": 9.2, "percent_of_heat": 2.9}, {"branch": 3, "at": "q = (1/7, 0, −1/5)", "equivalent_wavevectors": 2, "frequency_cm-1": 57, "speed_km_per_s": 6.4, "lifetime_ps": 11, "percent_of_heat": 2.9}, {"branch": 3, "at": "q = (1/7, 1/7, −1/5)", "equivalent_wavevectors": 4, "frequency_cm-1": 68, "speed_km_per_s": 5.7, "lifetime_ps": 8.3, "percent_of_heat": 2.9}, {"branch": 3, "at": "q = (0, 1/7, 0)", "equivalent_wavevectors": 2, "frequency_cm-1": 43, "speed_km_per_s": 6.1, "lifetime_ps": 14, "percent_of_heat": 2.6}, {"branch": 1, "at": "q = (0, 1/7, 1/5)", "equivalent_wavevectors": 4, "frequency_cm-1": 33, "speed_km_per_s": 2.8, "lifetime_ps": 30, "percent_of_heat": 2.5}, {"branch": 2, "at": "q = (0, 1/7, 0)", "equivalent_wavevectors": 2, "frequency_cm-1": 23, "speed_km_per_s": 3.4, "lifetime_ps": 42, "percent_of_heat": 2.4}, {"branch": 1, "at": "q = (0, 0, 1/5)", "equivalent_wavevectors": 2, "frequency_cm-1": 28, "speed_km_per_s": 2.7, "lifetime_ps": 46, "percent_of_heat": 2.4}], "heat_capacity_weighted_anharmonic_linewidth_percent_of_frequency": 1.7, "cubic_forces_at_classical_thermal_displacements_percent_of_harmonic": 13, "four_phonon_percent_of_heat_carrying_phonons_scattering": 8, "tunnelling_percent_of_conductivity": 9}, "measured": ["Measured: thermal conductivity 3.61 W/(m K) (polycrystal, 298 K, from thermal diffusivity)."], "ground_state": {"method": "r²SCAN", "program": "dft", "energy_above_hull_meV_per_atom": 0, "magnetic_order": "none"}, "notes_on_the_results": {"notes": ["The direction of the lowest principal value lies 14° from the normal to a and b.", "The conductivity would be 8% higher without four-phonon scattering, and unchanged in the relaxation-time approximation.", "Our own correction for the longest sound waves, which phono3py's mesh samples poorly, gives 15% of the conductivity.", "Tunnelling isn't calculated again for the mean values without four-phonon scattering, with one isotope of each element and in grains, but is held at 0.32 W/(m K).", "By the fitted force constants, the lowest optical mode at Γ is 87 cm⁻¹, with 80% of its kinetic energy on La and 15% on O; and the lowest mode of the waves that double the cell, at q = (0, 0, 1/2), is 57 cm⁻¹, with 68% of its kinetic energy on La and 23% on O.", "A separate calculation of its harmonic spectrum, by frozen waves, found no imaginary mode at its own wavevectors.", "The remaining notes are on the crystal's structure and ground state.", "Only estimates put some other structures of this formula higher, so one may still be lower. They rest partly on a stored DFT result in the DFT code's r²SCAN, and partly on structures that a learned potential relaxed, and DFT didn't."]}, "run_times": {"this_property": ["Drawing of randomly displaced supercells: 3 s on 4 vCPUs (Intel Xeon).", "r²SCAN single point, 50 runs: from 19 s (120 atoms, 2 k-points) to 7.8 min (120 atoms, 2×2×2 k-mesh) on 4 vCPUs, summing to 48 min.", "r²SCAN single point, 24 runs: from 7 s (72 atoms, 4 k-points) to 28 s (96 atoms, 4 k-points) on 16 vCPUs, summing to 6.3 min.", "r²SCAN DFPT permittivity and Born charges with their ground state (24 atoms, 36 k-points, further k-points of its own for the field's response): 9 s on 16 vCPUs (AMD EPYC).", "phono3py and FourPhonon, phonon Boltzmann transport with three-phonon scattering and randomly sampled four-phonon processes, after a fit of force constants to given forces (24 atoms, 245 three-phonon q-points): 6.6 min on 16 vCPUs (Intel Xeon).", "Together these used 6.7 vCPU-hours."]}}